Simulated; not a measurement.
{"formula": "Sr2AgN", "space_group": "R-3m", "property": "band gap", "method": {"name": "HSE06, without phonons or spin–orbit coupling, but for the values that name the coupling", "program": "dft", "known_error": "In our tests on 80 compounds of Cu or Ag, HSE06 missed the measured gap by 0.35 eV on average, and was usually too narrow."}, "notes": ["HSE06's band edges were sought on its k-mesh, at points where the ground state's bands lie at or near their edges, and where its own levels pointed to a narrower gap. So a place that symmetry doesn't fix is usually taken from those bands, and is only rough.", "Coordinates of k are in the reciprocal axes of the conventional cell."], "caution": "The crystal's structure or ground state is in some doubt; see the notes after the results.", "values": {"band_gap_eV": 0.29, "gap_type": "indirect", "valence_top_at": "near k = (0.29, 0.36, 1)", "conduction_bottom_at": "zone-boundary point k = (0, 0, 1.5)", "least_direct_gap_eV": 0.94, "least_direct_gap_at": "zone-boundary point k = (0.5, 0, 0.5)", "band_gap_with_spin_orbit_eV": 0.28}, "structure": {"cell": {"a": 3.841, "c": 23.003}, "sites": [["Sr", "6c", 0, 0, 0.2256], ["Ag", "3a", 0, 0, 0], ["N", "3b", 0, 0, 0.5]], "relaxed_in": "r²SCAN+rVV10", "starting_structure": "a calculated one from the Alexandria database"}, "ground_state": {"method": "r²SCAN+rVV10", "program": "dft", "energy_above_hull_meV_per_atom": 64, "band_gap_eV": 0.26, "magnetic_order": "none"}, "notes_on_the_results": {"notes": ["The gap with spin–orbit coupling is HSE06's, less the 0.01 eV that the coupling takes from the gap in r²SCAN on this structure.", "The remaining notes are on the crystal's structure and ground state.", "Another structure of this formula, one built by analogy in space group Cmcm, lies 50 meV per atom below the crystal."]}, "run_times": {"this_property": ["HSE06 single point with band energies, 2 runs (4 atoms, 196 k-points): 23 s (bands at 4 k-points) and 25 s (bands at 5 k-points) on 16 vCPUs (Intel Xeon).", "HSE06 single point (4 atoms, 196 k-points): 9 s on 16 vCPUs (Intel Xeon).", "r²SCAN single point, 2 runs (4 atoms): 6 s (100 k-points) and 9 s (400 k-points) on 4 vCPUs (Intel Xeon).", "r²SCAN single point with band energies, 5 runs (4 atoms, 256 k-points): from 6 s (bands at 15 k-points) to 11 s (bands at 155 k-points) on 4 vCPUs (Intel Xeon), summing to 43 s.", "r²SCAN+SOC single point with band energies (4 atoms, 196 k-points, with a search for the band edges over many further k-points): 7 s on 16 vCPUs (Intel Xeon).", "Together these used 21 vCPU-minutes.", "Of these, the runs added for a study of the band edges with spin–orbit coupling (methods run: r²SCAN, r²SCAN+SOC) used 5.7 vCPU-minutes.", "A calculation may also rest on runs that weren't added for it."]}}